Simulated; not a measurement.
{"formula": "LaIrSi2", "space_group": "Cmcm", "property": "orbital make-up of the electronic states", "method": {"name": "r²SCAN, with Löwdin's projections of the states", "program": "our DFT code", "known_error": "In our tests on 61 crystals, our DFT code and VASP agreed within 0.05 eV on a centre and 1 point on a share nine times in ten, but another choice of orbitals often changes a share by 10 to 60% of itself, and typically moves a centre by 0.1 eV, or by 0.3 for an early metal's d and 0.7 for a metal's p."}, "notes": ["Our DFT code projects the states on free atoms' orbitals, made orthogonal by Löwdin's method, and our own script averages over energy, so counts and shares are approximate.", "A shell's centre is the mean energy of the middle 80% of its filled states, over all its element's atoms, and its marks are the means around their 10% and 90% points. Its count includes its share of the bonds, so a formally empty shell has one too.", "Energies are from the Fermi level, and states are counted down to −12 eV, or −17 for La 5d and Si 3p. A shell may have gaps between its marks, so its centre is a mean and needn't be a level. Weight in a distant band can pull a mark far out, and the centre too.", "Densities of states are of both spins, and are converged to about 5%, except beside narrow peaks and in dips. Those at the Fermi level are averaged over about 0.1 eV, so beside a steep edge they take in its tail.", "The rest of the states lies in shells that aren't named, such as most elements' outer s, or in no orbital, as between the atoms. Most metals' empty p shells aren't projected on, so their neighbours' counts and shares take in part of that weight.", "The d shell of La is wide enough to take in part of the neighbours' states, so its weight in the filled states and at the Fermi level can be too high.", "The f shell of La is empty in the free atom, so its count is mixed in from other states, and its weight in the filled states and at the Fermi level depends much on the projection.", "These states are calculated without spin–orbit coupling, which would split Ir 5d."], "values": {"filled_shells": {"La 5d": {"electrons_per_atom": 2.2, "centre_eV": -2.71, "lower_mark_eV": -8.2, "upper_mark_eV": -0.3}, "La 4f": {"electrons_per_atom": 0.2, "centre_eV": -1.94, "lower_mark_eV": -5.7, "upper_mark_eV": -0.2}, "Ir 5d": {"electrons_per_atom": 8.1, "centre_eV": -3.19, "lower_mark_eV": -5.6, "upper_mark_eV": -1.2}, "Si 3p": {"electrons_per_atom": 2.8, "centre_eV": -3.49, "lower_mark_eV": -7.9, "upper_mark_eV": -0.7}}, "states_at_the_fermi_level_per_eV_per_atom": 0.46, "mean_states_per_eV_per_atom_in_ranges_from_the_fermi_level": {"−1.5 to 0 eV": 0.62, "−0.3 to 0 eV": 0.52, "0 to 0.3 eV": 0.45, "0 to 1.5 eV": 0.35}, "shares_at_the_fermi_level_percent": {"Si 3p": 32, "La 5d": 31, "Ir 5d": 21, "La 4f": 4, "the rest": 12}, "states_at_the_fermi_level_per_eV_per_atom_of_its_element": {"La 5d": 0.57, "La 4f": 0.079, "Ir 5d": 0.38, "Si 3p": 0.29}}, "structure": {"cell": {"a": 4.346, "b": 16.932, "c": 4.231}, "sites": [["La", "4c", 0, 0.1063, 0.25], ["Ir", "4c", 0, 0.3201, 0.25], ["Si", "4c", 0, 0.46, 0.25], ["Si", "4c", 0, 0.7506, 0.25]], "relaxed_in": "r²SCAN", "starting_structure": "a calculated one from the Alexandria database"}, "ground_state": {"method": "r²SCAN", "program": "our DFT code", "energy_above_hull_meV_per_atom": 0, "magnetic_order": "none"}, "notes_on_the_results": {"notes": ["Within 1.5 eV of the Fermi level the density of states, per eV and atom and averaged over about 0.1 eV, is highest (0.71) at −0.60 eV. Within 1.5 eV of the Fermi level it is lowest (0.28) at +1.30 eV."]}, "run_times": {"this_property": ["Our DFT code, r²SCAN single point with density of states (8 atoms, 9×9×9 k-mesh, 16×16×16 k-mesh for the density of states): 32 s on 16 vCPUs (AMD EPYC)."]}}